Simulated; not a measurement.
{"formula": "ScInF4", "space_group": "C2/c", "property": "point defect", "of": {"defect": "interstitial H"}, "method": {"name": "r²SCAN supercell at one k-point, searched from several starting structures in PBEsol, relaxed in VASP, given its energies by single points in our DFT code, corrected for its size, and set against HSE06's band edges", "program": "VASP 6.6.1 for the supercells' structures, with our DFT code for their energies, our DFT code for the band edges and the permittivity, and pydefect 0.10.1 for the correction", "known_error": "Hydrogen's levels were 0.07 eV from measured ones on average in eight semiconductors, though in wide gaps it came out deep where a shallow state is also seen, and localised holes were up to 0.8 eV too deep; formation energies were 0.5 eV off for Schottky and Frenkel pairs, nearly all in halides, and a like calculation of neutral oxygen vacancies was 0.8 eV off. All those tests but the oxygen vacancies' had VASP's energies for the supercells, and not our DFT code's. The cells weren't relaxed again in our DFT code, which would usually change the energies only slightly."}, "notes": ["Charges from +1 to −1 were calculated, in a supercell of 60 atoms whose images lie 10.3 Å apart. There, at one mean-value k-point, away from Γ, VASP relaxed 13 defect structures with PBEsol, and then, with r²SCAN, the best at each charge that the defect held. A relaxation stops, often at its first step in the second functional, once it is predicted to gain under 4 meV more in the first or 8 meV in the second, and that gain is counted. One that runs out of steps may have up to 50 meV left. The size correction (after Kumagai and Oba) uses a static permittivity of 13 to 39 by axis.", "H₂ is taken as no richer than at 1000 K and 1 bar, and all else is at 0 K. Steam and hydrogen's other gaseous compounds are counted only as solids at 0 K, so in a crystal that hydrogen reduces easily the true formation energy is higher.", "Only its likeliest places were calculated, so a lower one may have been missed. Only the nearest neighbours are listed, so longer bonds may be left out. HSE06 often makes so wide a gap too narrow, by a few tenths of an eV or, in the widest, by over 2 eV, so levels may lie further from one edge or both than is given, and one just inside the true gap may be missed. The edges' error also passes into the formation energies of charged states, and of those with a shallow or localised carrier.", "The remaining notes are on the crystal's structure and ground state.", "The gap of a halide in r²SCAN is typically 25 to 35% too narrow, by our tests."], "caution": "Some of these results are doubtful; see the notes after them.", "values": {"host_band_gap_eV": 3.67, "stable_charges": [1, 0, -1], "transition_levels": [{"charges": "+1/0", "above_valence_band_eV": null, "below_conduction_band_eV": null}, {"charges": "0/-1", "above_valence_band_eV": 2.08, "below_conduction_band_eV": 1.59, "kind": "hole localised at the defect"}], "formation_energy_with_fermi_level_at_valence_band_top_eV": {"+1": 0.57, "0": 1.79, "-1": 3.87}, "formation_energy_with_fermi_level_in_mid_gap_eV": 1.79, "growth_for_these_energies": {"favours_the_defect": "most", "chemical_potentials_from_elements_at_0_K_eV": {"H": -0.71}, "in_equilibrium_with": ["H₂ gas at 1000 K and 1 bar"]}, "unpaired_electrons": {"+1": 0, "0": 1, "-1": 0}}, "structure": {"cell": {"a": 13.426, "b": 5.235, "c": 5.733, "beta": 106.05}, "sites": [["Sc", "4c", 0.25, 0.25, 0], ["In", "4e", 0, 0.2521, 0.25], ["F", "8f", 0.1078, 0.1024, 0.9403], ["F", "8f", 0.2084, 0.4564, 0.6865]], "relaxed_in": "r²SCAN", "starting_structure": "a calculated one from the Alexandria database"}, "ground_state": {"method": "r²SCAN", "program": "our DFT code", "energy_above_hull_meV_per_atom": 16, "magnetic_order": "none"}, "notes_on_the_results": {"notes": ["Aligned by the mean electrostatic potential, HSE06's valence-band top lies 0.20 eV below r²SCAN's, and its conduction-band bottom 0.46 eV above r²SCAN's, whose gap is 3.00 eV with the supercell's settings. Unless it is said below, a deep level stays put while those edges move, so its depth changes by that edge's shift.", "The formation energies and levels are from single points in our DFT code with r²SCAN, at the same k-point, on the structures that VASP relaxed: the perfect cell's and the defect's at charges of +1, 0 and −1, and also as the trapped hole distorts it. The elements' energies are our DFT code's too, as the chemical potentials are. The structures, the spins, the orbitals that decide which states count and the relaxation that follows a capture are VASP's. So are r²SCAN's own gap and band edges above, and the energy by which the perfect crystal traps a carrier, which therefore compares only roughly with the energies here.", "The level (+1/0) isn't settled, since if the localised hole comes out too deep, it comes out too near the valence band. The crossing (+1/−1) doesn't depend on that, and lies 1.65 eV above the valence-band top. At the level (0/−1) the hole is localised on and around one In (one with 1 H neighbour). Its energy is taken from the orbital that it empties, in the distorted cell with that orbital filled, since r²SCAN would spread it out, and moves with the valence-band top from r²SCAN to HSE06. In our tests holes that spread this far over their neighbours came out 0.2 to 0.3 eV too deep in a cell of the usual size.", "At a charge of +1, it has 2 F at 1.11 to 1.18 Å. At a charge of −1, it has 2 In at 1.93 Å. At a charge of 0 the defect has the localised hole. 28% of its orbital is on one In, with 26% on another In and 15% on one H nearby. The first In's bond to H, of 1.93 Å, lengthens by 0.04 Å.", "The following capture's numbers are only for information, and aren't settled, since the carrier is loosely trapped, and in GaN such a one's emission came out 0.8 eV too low. At a charge of 0 the defect can capture an electron from the conduction-band bottom, which frees 1.59 eV. The atoms then move, by 7.2 amu^½ Å in mass-weighted distance, and give 0.89 eV to phonons, so the emission peaks at 0.70 eV. Of that relaxation, 0.45 eV is the correction for the cell's size, mostly for the ions' polarisation beyond it. The motion and its forces are only those within the cell. By the forces that set off that motion, the phonons' mean energy is 29 meV, and so the Huang–Rhys factor is 31. That makes the band 0.38 eV wide at half its height in the cold, and 0.53 eV at 300 K. The two states' parabolas cross 0.14 eV up, which is the classical barrier to capture without light. Any error in HSE06's gap passes into these energies.", "At a charge of −1 at least one starting structure didn't settle, or rearranged the whole cell, and is left out.", "By this method a hole also traps itself in the perfect crystal, by 0.72 eV, so no more than the rest of its depth binds it to the defect.", "These numbers aren't settled, and are only for information. Counted from the valence-band top, the runs put the level (+1/0) at 1.22 eV."]}, "run_times": {"this_property": ["Our DFT code, r²SCAN single point (12 atoms, 48 k-points): 6 s on 4 vCPUs (AMD EPYC).", "Our DFT code, HSE06 single point with band energies (12 atoms, 48 k-points, bands at 2 k-points): 67 s on 16 vCPUs (AMD EPYC).", "Our DFT code, r²SCAN single point with band energies (12 atoms, 100 k-points, bands at 4 k-points): 9 s on 4 vCPUs (AMD EPYC).", "Our DFT code, r²SCAN DFPT Γ-point phonons, permittivity and Born charges with their ground state (12 atoms, 75 k-points, further k-points of its own for the field's response): 51 s on 16 vCPUs (AMD EPYC).", "pydefect, finite-size charge corrections, 19 runs: 2 to 3 s each on 4 vCPUs (AMD EPYC), summing to 53 s.", "Our DFT code, r²SCAN single point, 5 runs (1 k-point): from 16 s (60 atoms) to 43 s (61 atoms, spin-polarised) on 4 vCPUs (Intel Xeon), summing to 2.3 min.", "Our DFT code, r²SCAN single point with band energies (12 atoms, 100 k-points, bands at 15 k-points): 12 s on 4 vCPUs (Intel Xeon).", "Its runs, timed or not, include those on the perfect crystal, and any on an element, but not those behind its hull of competing phases."]}}